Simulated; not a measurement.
{"material": "In(101) on MgWO₄(010) (wolframite structure)", "family": "metal films on oxides and halides", "design": {"metal": "In(101)", "substrate": "MgWO4(010)"}, "interface": "In(101) on MgWO₄(010) (wolframite structure)", "metal_structure": "body-centred tetragonal", "model": "A clean film on a clean face, at 0 K. It is strained to a common cell with at least six of its atoms to a layer, and never to a smaller one or a multiple of that, even where the two lattices match, so it usually meets the face at many different sites. The work of adhesion is the work to part them, or twice the metal's surface energy if that is less. The contact angle follows from it by the Young–Dupré equation.", "method": "r²SCAN+rVV10 with PAW at 450 eV, in the DFT code. The learned potential PET-MAD searched for the face's reconstruction and the film's placing, and DFT relaxed the lowest that it found, with the ceramic's lower half held and the film's outer layers rigid. There is no dipole correction. Each material's crystal and surface energy, and an insulator's band edges, were calculated once beforehand, and aren't among this design's timed runs.", "check_against_measurements": {"summary": "The work of adhesion was compared with published wetting, mostly read at second hand (Harding 1970, Ogino 1973, Li 1992, Gladkikh 2015, and others). Nearly all is of liquid drops, whose works were divided by 0.78, the median ratio of the liquids' measured tensions to the calculated surface energies. On 46 pairs, changes were 0.73 J/m² off, against 0.84 for predicting none, but changes of substrate alone were no better than predicting none, and Fe, Co and Ni on silica came out about 1 J/m² too low. So the least change is supported only for a change of metal. A single contact angle, fitted to all pairs, does better, at 0.60. Pairs that reacted in the laboratory were left out, though some are allowed here, such as Ti on MgO. The angle was not scored, and the height and the barrier are unchecked. Three pairs that were found later, on Y₂O₃ and BaTiO₃, were missed by 0.4 to 0.6 J/m², and leave those figures nearly as they are. Only 16 of the listed crystals were compared, so the rest are unchecked, as are films of Sb, Bi and compounds.", "properties": {"work of adhesion": {"bar": "missed, with an error in a change of 0.73 J/m² where at most 0.45 was allowed, and 73% of signs right where 80% were needed", "least_change_taken_as_resolved": "0.8 J/m²"}}, "failed": {"a work of adhesion's change between two substrates": "an error in a change of 0.68 J/m², against a bar of 0.45 and 0.60 for predicting no change"}}, "warnings": ["A barrier below about 1 eV may be no barrier at all, since r²SCAN's Fermi level stops near its own conduction edge, which lies up to 0.8 eV below HSE06's.", "There is no Hubbard U, and no spin unless the metal is a magnet, so electrons that pass to the oxide's cations are poorly described."], "work_of_adhesion_J_per_m2": 0.4, "work_to_part_J_per_m2": 0.4, "work_to_part_before_sides_relax_J_per_m2": 0.43, "work_to_part_by_PET_MAD_J_per_m2": 0.14, "given_back_as_sides_relax_J_per_m2": {"film": 0.01, "ceramic": 0.02}, "contact_angle_degrees": 103, "metal_surface_energy_J_per_m2": 0.52, "ceramic_surface_energy_mean_of_both_faces_J_per_m2": 0.84, "first_layer_above_highest_ceramic_atom_angstrom": 2.82, "first_layer_to_nearest_ceramic_atom": {"In–O": {"least_angstrom": 2.67, "mean_angstrom": 3.16, "film_atoms": 10, "film_atoms_near_the_least": 3, "near_means_within_angstrom": 0.35}, "In–Mg": {"least_angstrom": 3.44, "mean_angstrom": 3.82, "film_atoms": 10, "film_atoms_near_the_least": 5, "near_means_within_angstrom": 0.35}, "In–W": {"least_angstrom": 3.94, "mean_angstrom": 4.38, "film_atoms": 10, "film_atoms_near_the_least": 4, "near_means_within_angstrom": 0.35}}, "in_the_top_angstrom_of_a_cell_of_the_bare_face": "2 O and 1 Mg", "area_angstrom2": 91.7, "film_principal_strains": [0.0089, -0.0432], "angle_as_laid_between_film_shortest_in_plane_bond_and_face_shortest_repeat_degrees": 72.0, "k_mesh": [4, 2, 1], "electron_barrier_with_HSE06_edges_eV": 0.66, "ceramic_HSE06_gap_on_its_mesh_eV": 4.88, "barrier_range_over_the_middle_atoms_eV": 0.13, "barrier_definition": "The bulk's HSE06 conduction edge, lined up on the electrostatic potential at the slab's middle atoms, less the slab's r²SCAN+rVV10 Fermi level. The range is the span of those atoms' line-ups. That span is between single sites of a thin, relaxed slab, and isn't the mean's error. In 173 test designs the innermost atoms alone moved the mean by at most about 0.25 eV.", "bulk_HSE06_and_r2SCAN_edges_seconds_on_16_CPUs": 31, "crystals": ["MgWO₄ is indexed in P2/c, with a = 4.668 Å, b = 5.663 Å, c = 4.911 Å, β = 90.5°, as DFT relaxed it. It started from the Crystallography Open Database's entry 9013903, which PET-MAD relaxed first."], "structure_relaxed_by_PET_MAD": {"cell_angstrom": [[-4.872, -4.668, 0.0], [9.898, -9.337, 0.0], [0.0, 0.0, 32.247]], "elements": ["O", "O", "O", "O", "O", "O", "O", "O", "Mg", "Mg", "Mg", "Mg", "W", "W", "W", "W", "O", "O", "O", "O", "O", "O", "O", "O", "O", "O", "O", "O", "O", "O", "O", "O", "W", "W", "W", "W", "Mg", "Mg", "Mg", "Mg", "O", "O", "O", "O", "O", "O", "O", "O", "O", "O", "O", "O", "O", "O", "O", "O", "Mg", "Mg", "Mg", "Mg", "W", "W", "W", "W", "O", "O", "O", "O", "O", "O", "O", "O", "O", "O", "O", "O", "O", "O", "O", "O", "W", "W", "W", "W", "Mg", "Mg", "Mg", "Mg", "O", "O", "O", "O", "O", "O", "O", "O", "In", "In", "In", "In", "In", "In", "In", "In", "In", "In", "In", "In", "In", "In", "In", "In", "In", "In", "In", "In", "In", "In", "In", "In", "In", "In", "In", "In", "In", "In", "In", "In", "In", "In", "In", "In", "In", "In", "In", "In"], "positions_angstrom": [[2.884, -8.118, 5.506], [2.846, -3.45, 5.506], [-2.065, -3.45, 5.506], [7.794, -8.118, 5.506], [4.621, -5.864, 5.5], [-0.29, -5.864, 5.5], [-0.328, -1.196, 5.5], [4.659, -10.532, 5.5], [1.317, -9.325, 6.029], [1.279, -4.656, 6.029], [-3.632, -4.656, 6.029], [6.228, -9.325, 6.029], [3.751, -6.986, 6.571], [-1.159, -6.986, 6.571], [-1.197, -2.318, 6.571], [3.79, -11.654, 6.571], [0.35, -8.025, 7.076], [0.312, -3.357, 7.076], [5.299, -12.694, 7.076], [5.261, -8.025, 7.076], [2.237, -5.964, 7.076], [-2.674, -5.964, 7.076], [7.185, -10.632, 7.076], [2.275, -10.632, 7.076], [4.667, -5.981, 8.261], [-0.244, -5.981, 8.261], [-0.282, -1.312, 8.261], [4.705, -10.649, 8.261], [2.818, -8.019, 8.265], [2.78, -3.351, 8.265], [-2.131, -3.351, 8.265], [7.728, -8.019, 8.265], [1.288, -7.005, 8.715], [1.25, -2.337, 8.715], [6.237, -11.674, 8.715], [6.199, -7.005, 8.715], [3.759, -9.337, 9.537], [3.721, -4.668, 9.537], [-1.189, -4.668, 9.537], [8.67, -9.337, 9.537], [2.017, -5.802, 9.818], [-2.893, -5.802, 9.818], [6.966, -10.47, 9.818], [2.056, -10.47, 9.818], [0.552, -8.203, 9.818], [0.514, -3.535, 9.818], [5.501, -12.871, 9.818], [5.463, -8.203, 9.818], [3.007, -8.204, 11.205], [2.96, -3.535, 11.206], [-1.947, -3.534, 11.217], [7.912, -8.199, 11.22], [4.483, -5.804, 11.204], [-0.438, -5.806, 11.209], [-0.47, -1.141, 11.223], [4.518, -10.476, 11.212], [1.311, -9.344, 11.45], [1.258, -4.666, 11.443], [-3.646, -4.671, 11.451], [6.219, -9.344, 11.443], [3.732, -6.994, 12.289], [-1.172, -7.009, 12.295], [-1.214, -2.337, 12.309], [3.786, -11.672, 12.306], [0.356, -8.03, 12.768], [0.315, -3.364, 12.791], [5.305, -12.697, 12.784], [5.278, -8.024, 12.765], [2.207, -5.98, 12.753], [-2.707, -5.989, 12.78], [7.159, -10.65, 12.78], [2.259, -10.648, 12.802], [4.676, -5.99, 13.954], [-0.228, -5.98, 13.957], [-0.259, -1.318, 13.99], [4.717, -10.652, 13.969], [2.791, -8.031, 13.947], [2.766, -3.368, 13.96], [-2.154, -3.356, 13.98], [7.698, -8.046, 13.978], [1.285, -6.998, 14.433], [1.262, -2.331, 14.443], [6.236, -11.662, 14.466], [6.161, -7.06, 14.421], [3.691, -9.379, 14.969], [3.739, -4.668, 14.989], [-1.175, -4.663, 14.987], [8.686, -9.335, 15.013], [2.156, -5.868, 15.509], [-2.735, -5.884, 15.533], [7.099, -10.528, 15.546], [2.137, -10.588, 15.581], [0.439, -8.128, 15.539], [0.421, -3.485, 15.564], [5.365, -12.782, 15.559], [5.284, -8.168, 15.506], [11.738, -20.033, 18.041], [8.104, -15.849, 18.449], [8.686, -19.302, 18.623], [9.161, -22.449, 18.596], [14.627, -21.12, 18.524], [5.112, -15.024, 18.649], [5.805, -18.151, 18.077], [11.004, -16.863, 18.466], [12.089, -23.336, 18.506], [7.671, -12.692, 18.609], [12.649, -21.8, 21.309], [9.174, -17.608, 21.278], [9.701, -20.908, 21.342], [15.077, -19.501, 21.321], [5.698, -13.447, 21.357], [6.21, -16.754, 21.318], [6.728, -19.956, 21.279], [12.102, -18.593, 21.302], [3.25, -15.76, 21.345], [8.659, -14.375, 21.31], [13.143, -20.18, 24.048], [9.671, -15.979, 24.048], [10.189, -19.247, 24.048], [10.706, -22.515, 24.048], [6.199, -11.778, 24.048], [6.717, -15.045, 24.048], [7.235, -18.313, 24.048], [7.752, -21.581, 24.048], [3.763, -14.112, 24.048], [4.281, -17.38, 24.048], [11.284, -20.829, 26.747], [7.812, -16.627, 26.747], [8.33, -19.895, 26.747], [13.72, -18.495, 26.747], [14.238, -21.762, 26.747], [4.858, -15.694, 26.747], [5.376, -18.961, 26.747], [10.766, -17.561, 26.747], [11.802, -24.096, 26.747], [7.294, -13.36, 26.747]]}, "structure_relaxed_by_DFT": {"cell_angstrom": [[-4.872, -4.668, 0.0], [9.898, -9.337, 0.0], [0.0, 0.0, 32.247]], "elements": ["O", "O", "O", "O", "O", "O", "O", "O", "Mg", "Mg", "Mg", "Mg", "W", "W", "W", "W", "O", "O", "O", "O", "O", "O", "O", "O", "O", "O", "O", "O", "O", "O", "O", "O", "W", "W", "W", "W", "Mg", "Mg", "Mg", "Mg", "O", "O", "O", "O", "O", "O", "O", "O", "O", "O", "O", "O", "O", "O", "O", "O", "Mg", "Mg", "Mg", "Mg", "W", "W", "W", "W", "O", "O", "O", "O", "O", "O", "O", "O", "O", "O", "O", "O", "O", "O", "O", "O", "W", "W", "W", "W", "Mg", "Mg", "Mg", "Mg", "O", "O", "O", "O", "O", "O", "O", "O", "In", "In", "In", "In", "In", "In", "In", "In", "In", "In", "In", "In", "In", "In", "In", "In", "In", "In", "In", "In", "In", "In", "In", "In", "In", "In", "In", "In", "In", "In", "In", "In", "In", "In", "In", "In", "In", "In", "In", "In"], "positions_angstrom": [[2.884, -8.118, 5.506], [2.846, -3.45, 5.506], [-2.065, -3.45, 5.506], [7.794, -8.118, 5.506], [4.621, -5.864, 5.5], [-0.29, -5.864, 5.5], [-0.328, -1.196, 5.5], [4.659, -10.532, 5.5], [1.317, -9.325, 6.029], [1.279, -4.656, 6.029], [-3.632, -4.656, 6.029], [6.228, -9.325, 6.029], [3.751, -6.986, 6.571], [-1.159, -6.986, 6.571], [-1.197, -2.318, 6.571], [3.79, -11.654, 6.571], [0.35, -8.025, 7.076], [0.312, -3.357, 7.076], [5.299, -12.694, 7.076], [5.261, -8.025, 7.076], [2.237, -5.964, 7.076], [-2.674, -5.964, 7.076], [7.185, -10.632, 7.076], [2.275, -10.632, 7.076], [4.667, -5.981, 8.261], [-0.244, -5.981, 8.261], [-0.282, -1.312, 8.261], [4.705, -10.649, 8.261], [2.818, -8.019, 8.265], [2.78, -3.351, 8.265], [-2.131, -3.351, 8.265], [7.728, -8.019, 8.265], [1.288, -7.005, 8.715], [1.25, -2.337, 8.715], [6.237, -11.674, 8.715], [6.199, -7.005, 8.715], [3.759, -9.337, 9.537], [3.721, -4.668, 9.537], [-1.189, -4.668, 9.537], [8.67, -9.337, 9.537], [2.017, -5.802, 9.818], [-2.893, -5.802, 9.818], [6.966, -10.47, 9.818], [2.056, -10.47, 9.818], [0.552, -8.203, 9.818], [0.514, -3.535, 9.818], [5.501, -12.871, 9.818], [5.463, -8.203, 9.818], [3.008, -8.204, 11.19], [2.966, -3.535, 11.192], [-1.944, -3.533, 11.196], [7.917, -8.2, 11.197], [4.476, -5.806, 11.19], [-0.438, -5.807, 11.19], [-0.474, -1.138, 11.197], [4.514, -10.474, 11.194], [1.306, -9.341, 11.489], [1.264, -4.67, 11.486], [-3.645, -4.67, 11.492], [6.216, -9.339, 11.487], [3.74, -7.004, 12.297], [-1.169, -7.007, 12.298], [-1.21, -2.336, 12.304], [3.782, -11.671, 12.304], [0.365, -8.021, 12.741], [0.325, -3.354, 12.748], [5.314, -12.685, 12.751], [5.28, -8.016, 12.738], [2.203, -5.992, 12.735], [-2.708, -5.994, 12.745], [7.154, -10.655, 12.748], [2.246, -10.654, 12.755], [4.67, -5.97, 13.946], [-0.242, -5.972, 13.941], [-0.273, -1.308, 13.954], [4.709, -10.634, 13.951], [2.811, -8.039, 13.942], [2.775, -3.376, 13.947], [-2.143, -3.365, 13.951], [7.721, -8.037, 13.951], [1.287, -7.0, 14.413], [1.254, -2.341, 14.422], [6.236, -11.66, 14.432], [6.188, -7.014, 14.415], [3.739, -9.346, 15.065], [3.732, -4.668, 15.076], [-1.191, -4.669, 15.051], [8.683, -9.335, 15.061], [2.122, -5.864, 15.494], [-2.771, -5.88, 15.505], [7.086, -10.53, 15.512], [2.15, -10.559, 15.544], [0.454, -8.128, 15.516], [0.416, -3.482, 15.516], [5.384, -12.785, 15.521], [5.345, -8.15, 15.489], [11.787, -20.075, 18.195], [8.21, -15.938, 18.356], [8.778, -19.238, 18.469], [9.303, -22.402, 18.356], [14.682, -21.113, 18.36], [5.24, -15.048, 18.463], [5.838, -18.249, 18.195], [11.153, -16.871, 18.345], [12.174, -23.433, 18.419], [7.711, -12.731, 18.459], [12.55, -21.825, 21.178], [9.068, -17.63, 21.156], [9.6, -20.941, 21.168], [14.961, -19.518, 21.166], [5.598, -13.465, 21.208], [6.107, -16.752, 21.184], [6.646, -19.984, 21.173], [12.004, -18.598, 21.168], [3.142, -15.781, 21.189], [8.566, -14.401, 21.171], [13.149, -20.15, 23.878], [9.677, -15.948, 23.878], [10.195, -19.216, 23.878], [10.712, -22.484, 23.878], [6.205, -11.747, 23.878], [6.723, -15.015, 23.878], [7.241, -18.283, 23.878], [7.758, -21.55, 23.878], [3.769, -14.081, 23.878], [4.287, -17.349, 23.878], [11.29, -20.798, 26.578], [7.818, -16.597, 26.578], [8.336, -19.864, 26.578], [13.726, -18.464, 26.578], [14.244, -21.732, 26.578], [4.864, -15.663, 26.578], [5.382, -18.931, 26.578], [10.772, -17.53, 26.578], [11.808, -24.066, 26.578], [7.3, -13.329, 26.578]]}, "run_times": ["search of a film's placings with PET-MAD (136 atoms): 140 s on 16 vCPUs (AMD EPYC).", "r²SCAN+rVV10 relaxation of a slab, 5 runs (40 to 136 atoms): 31 to 376 s each on 16 vCPUs (AMD EPYC, Intel Xeon).", "r²SCAN+rVV10 levels of a slab (136 atoms): 69 s on 16 vCPUs (AMD EPYC)."]}